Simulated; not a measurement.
{"formula": "Ba3Pd2Pt7", "space_group": "R-3m", "property": "Bader charges", "method": {"name": "r²SCAN, with Bader's analysis of the density", "program": "our DFT code", "known_error": "In our tests on over 100 crystals, our DFT code's and VASP's mean charges of an element differed by 0.01 e in the median, and by about 0.3 e at most, in perchlorates, where our DFT code's match a calculation with all the electrons."}, "notes": ["Sites are numbered by element in the order of the structure's list, and are given only where an element's atoms differ by 0.05 e or more.", "A Bader charge is not an oxidation state: in a salt it's usually smaller, and in an alloy it also counts how the atoms share the space.", "Our own script averages the atoms' charges, and gives any maximum of the density on a bond between two like atoms of a non-metal or metalloid to those atoms.", "Electrons between the atoms, as in an electride, count as an atom's unless the density has a maximum there.", "The values leave out spin–orbit coupling."], "structure": {"cell": {"a": 5.56, "c": 27.211}, "sites": [["Ba", "3a", 0, 0, 0], ["Ba", "6c", 0, 0, 0.1408], ["Pd", "6c", 0, 0, 0.3312], ["Pt", "3b", 0, 0, 0.5], ["Pt", "18h", 0.1666, 0.8334, 0.251]], "relaxed_in": "r²SCAN", "starting_structure": "a calculated one from the Alexandria database"}, "values": {"mean_charges_e": {"Ba": 1.28, "Pd": -0.12, "Pt": -0.52}, "charges_of_unlike_sites_e": {"Ba1": 1.34, "Ba2": 1.26}, "mean_basin_volumes_Å3": {"Ba": 21.9, "Pd": 17.1, "Pt": 20.4}}, "ground_state": {"method": "r²SCAN", "program": "our DFT code", "energy_above_hull_meV_per_atom": 0, "magnetic_order": "none"}, "run_times": {"this_property": ["Our DFT code, r²SCAN single point with Bader charges (12 atoms, 392 k-points): 38 s on 4 vCPUs (AMD EPYC)."]}}